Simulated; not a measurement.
{"formula": "Li3AuS2", "space_group": "Ibam", "property": "Seebeck coefficient against doping and temperature", "of": {"carriers": "holes"}, "method": {"name": "Boltzmann equation at a constant relaxation time, on r²SCAN's bands with spin–orbit coupling", "program": "The DFT code and BoltzTraP2 26.3.1", "known_error": "In our only tests with gaps over 1 eV in r²SCAN, on three oxides and TiCoSb, whose gaps reach 2.2 eV, it fell short of all 14 measured coefficients, typically by a third."}, "notes": ["BoltzTraP2 interpolated the bands from 262 k-points that symmetry leaves distinct, and misses further points near the edges by about 1 meV.", "Each mass is that of one parabolic band with as many holes and the same conductivity or Seebeck coefficient.", "The values without an axis are for grains of all orientations side by side.", "While one sign of carrier conducts, the coefficient depends on how the relaxation time changes with energy, and not on its length. The second set of values has scattering in proportion to the density of states, which in doped crystals missed measurements by more, nearly always falling short, and sometimes had the wrong sign.", "Doping only moves the Fermi level in the static crystal's bands, which is crude at 10²¹ per cm³. Phonon drag and polarons are left out, and whether the crystal can be so doped or so heated isn't calculated.", "The remaining notes are on the crystal's structure and ground state.", "The gap in r²SCAN is typically 20 to 30% too narrow, by our tests.", "With spin–orbit coupling a gap in r²SCAN is usually too narrow, so it needn't be nearer the real one than the gap without."], "caution": "The crystal's structure or ground state is in some doubt; see the notes after the results.", "values": {"net_doping_per_cm3": [1e+18, 1e+19, 1e+20, 1e+21], "seebeck_coefficient_microvolt_per_K": {"300 K": [459, 269, 129, 46], "600 K": [598, 402, 223, 81], "900 K": [667, 469, 278, 108]}, "seebeck_coefficient_with_scattering_by_density_of_states_microvolt_per_K": {"300 K": [382, 191, 36, 23], "600 K": [489, 293, 115, 39], "900 K": [564, 367, 180, 55]}, "seebeck_coefficient_by_axis_microvolt_per_K": {"a": {"300 K": [456, 265, 124, 3], "600 K": [575, 378, 195, 41], "900 K": [640, 442, 250, 100]}, "b": {"300 K": [468, 279, 140, 16], "600 K": [594, 398, 213, 43], "900 K": [648, 450, 256, 75]}, "c": {"300 K": [458, 268, 128, 54], "600 K": [601, 405, 228, 89], "900 K": [673, 475, 284, 113]}}, "conductivity_over_relaxation_time_1e18_per_ohm_m_s": {"300 K": [0.057, 0.55, 4.8, 30], "600 K": [0.043, 0.43, 3.9, 27], "900 K": [0.034, 0.34, 3.2, 24]}, "conductivity_over_relaxation_time_by_axis_1e18_per_ohm_m_s": {"a": {"300 K": [0.019, 0.19, 1.6, 6.1], "600 K": [0.013, 0.13, 1.2, 5.4], "900 K": [0.0092, 0.091, 0.85, 4.9]}, "b": {"300 K": [0.021, 0.21, 1.9, 11], "600 K": [0.017, 0.17, 1.6, 8.8], "900 K": [0.013, 0.12, 1.2, 7.3]}, "c": {"300 K": [0.13, 1.3, 11, 72], "600 K": [0.1, 0.99, 9.1, 68], "900 K": [0.081, 0.8, 7.7, 61]}}, "fermi_level_below_the_valence_band_top_eV": {"300 K": [-0.07, -0.01, 0.09, 0.24], "600 K": [-0.22, -0.09, 0.04, 0.23], "900 K": [-0.4, -0.22, -0.03, 0.21]}, "conductivity_mass_in_electron_masses": {"300 K": [0.5, 0.51, 0.59, 0.95], "600 K": [0.65, 0.66, 0.71, 1.0], "900 K": [0.83, 0.83, 0.87, 1.2]}, "seebeck_mass_in_electron_masses": {"300 K": [0.77, 0.79, 1.1, 1.5], "600 K": [1.1, 1.1, 1.3, 1.4], "900 K": [1.3, 1.3, 1.3, 1.3]}, "highest_power_factor_over_relaxation_time_1e10_W_per_m_K2_s": {"300 K": 9.9, "600 K": 24, "900 K": 34}, "doping_at_that_power_factor_per_cm3": {"300 K": 3e+20, "600 K": 4e+20, "900 K": 4e+20}, "seebeck_coefficient_at_that_power_factor_microvolt_per_K": {"300 K": 88, "600 K": 142, "900 K": 168}, "with_a_coefficient_of_at_least_100_microvolt_per_K": {"highest_power_factor_over_relaxation_time_1e10_W_per_m_K2_s": {"300 K": 9.6}, "doping_at_that_power_factor_per_cm3": {"300 K": 2e+20}, "seebeck_coefficient_at_that_power_factor_microvolt_per_K": {"300 K": 100}}, "gap_of_these_bands_eV": 2.18}, "structure": {"cell": {"a": 5.786, "b": 11.268, "c": 6.295}, "sites": [["Li", "4a", 0, 0, 0.25], ["Li", "8g", 0, 0.2723, 0.25], ["Au", "4d", 0.5, 0, 0], ["S", "8j", 0.2069, 0.1411, 0]], "relaxed_in": "r²SCAN", "starting_structure": "a measured one from the Crystallography Open Database"}, "ground_state": {"method": "r²SCAN", "program": "dft", "energy_above_hull_meV_per_atom": 0, "magnetic_order": "none"}, "notes_on_the_results": {"notes": ["The bands have a gap of 2.18 eV, against a gap of 2.39 eV without spin–orbit coupling.", "Within 0.3 eV of their top, the valence bands have maxima at the zone-boundary point k = (0, 1, 0) (one valley) and at the zone-boundary point k = (0.5, 0.5, 0) (2 valleys, 0.10 eV lower). Here k is in the reciprocal axes of the conventional cell. Valleys with a barrier of under 15 meV between them count as one.", "The highest power factor is sought among the dopings of 10¹⁷ to 10²¹ per cm³ that give the coefficient the carriers' own sign, and leave the Fermi level within 0.5 eV of the gap. At 300 K its coefficient is under 100 μV/K in size, so the carriers' own conduction of heat would leave a poor thermoelectric.", "The remaining notes are on the crystal's structure and ground state.", "Learned potentials relaxed some other structures of this formula and put them higher, and DFT didn't calculate them, so one may still be lower."]}, "run_times": {"this_property": ["r²SCAN+SOC single point with band energies, 4 runs (12 atoms, 48 k-points): from 5 s (bands at 4 k-points) to 33 s (bands at 130 k-points) on 16 vCPUs (AMD EPYC), summing to 67 s.", "BoltzTraP2, band interpolation and Boltzmann transport (12 atoms, 8 bands, 262 irreducible k-points): 12 s on 4 vCPUs (AMD EPYC).", "BoltzTraP2, band interpolation and search for valleys (12 atoms, 8 bands, 262 irreducible k-points): 8 s on 4 vCPUs (AMD EPYC).", "Together these used 19 vCPU-minutes."]}}